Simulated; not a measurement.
{"formula": "Cu2MnSnS4", "space_group": "I-42m", "property": "surface energy and band edges", "of": {"face": "(1 1 2)", "terminations": ["Cu2MnSn, with 2 S at 0.73 Å beneath it as cut", "2 S, with 2 S at 0.12 Å and Cu2MnSn at 0.85 Å beneath it as cut"]}, "method": {"name": "r²SCAN on a slab", "program": "dft"}, "notes": ["The cut breaks 3.9 Cu–S (2.30 Å), 1.9 Mn–S (2.41 Å) and 1.9 Sn–S (2.44 Å) bonds per nm², for the two new faces together.", "The slab's two sides differ, so its energy and stress are their means, and any pair of numbers is in the order of the terminations.", "The slab is bare and stoichiometric. A learned potential (PET-OMat) chose its cut.", "The values leave out spin–orbit coupling.", "The remaining notes are on the crystal's structure and ground state.", "r²SCAN can choose the wrong magnetic order, or give one to a crystal that really has none."], "caution": "Some of these results are doubtful; see the notes after them.", "structure": {"cell": {"a": 5.485, "c": 10.806}, "sites": [["Cu", "4d", 0, 0.5, 0.25], ["Mn", "2a", 0, 0, 0], ["Sn", "2b", 0, 0, 0.5], ["S", "8i", 0.2482, 0.2482, 0.1349]], "relaxed_in": "r²SCAN", "starting_structure": "a calculated one from the Materials Project", "slab": {"atoms": 96, "thickness_A": 18.9, "surface_cell": {"a": 10.22, "b": 10.22, "gamma": 81.2}}}, "values": {"mean_surface_energy_J_per_m2": null, "ionisation_energy_eV": null, "electron_affinity_eV": null}, "ground_state": {"method": "r²SCAN", "program": "dft", "energy_above_hull_meV_per_atom": 8, "magnetic_order": "antiferromagnetic"}, "notes_on_the_results": {"notes": ["As cut, the slab has an electric field inside, from a polar cut or from charge that passes between its sides, and it wasn't relaxed. Another termination of this face needn't have one. Such a field tilts a slab's levels, and makes its energy depend on its thickness. So its figures are unreliable, and none is given as a value.", "The remaining notes are on the crystal's structure and ground state.", "Without a U, the gap in r²SCAN of a compound with moments on an open d shell can be several times too narrow."], "on_the_method": {"known_error": "None applies, since it gives no value."}}, "run_times": {"this_property": ["The learned potential PET-OMat, first guess at the structure, which DFT may not use (16 atoms): 15 s on 4 vCPUs (Intel Xeon).", "The learned potential PET-OMat, screening and relaxations of candidate slabs, 5 runs: from 60 s (at most 96 atoms, 1 face) to 6.4 min (at most 96 atoms, 12 faces) on 16 vCPUs (AMD EPYC), summing to 12 min.", "r²SCAN relaxation in a fixed cell, 10 runs (spin-polarised, cell with vacuum): from 69 s (32 atoms, 15 k-points, 4 steps) to 17 min (64 atoms, 16 k-points, 12 steps) on 16 vCPUs (AMD EPYC), summing to 56 min.", "r²SCAN relaxation in a fixed cell (80 atoms, 18 k-points, spin-polarised, cell with vacuum, 6 steps): 5.9 min on 32 vCPUs (AMD EPYC).", "r²SCAN single point, 28 runs (spin-polarised): from 23 s (16 atoms, 99 k-points) to 16 min (80 atoms, 45 k-points, cell with vacuum) on 16 vCPUs (AMD EPYC), summing to 2.1 h.", "r²SCAN single point, 3 runs (spin-polarised, cell with vacuum): from 4.5 min to 22 min (both of those: 80 atoms, 45 k-points) on 32 vCPUs (AMD EPYC), summing to 32 min.", "r²SCAN single point with band energies, 3 runs (spin-polarised): from 14 s (16 atoms, 64 k-points, bands at 1 k-point) to 22 min (96 atoms, 30 k-points, bands at 14 k-points, cell with vacuum) on 16 vCPUs (AMD EPYC), summing to 25 min.", "r²SCAN single point with band energies (16 atoms, 24 k-points, bands at 1 k-point, spin-polarised): 22 s on 4 vCPUs (AMD EPYC).", "HSE06 single point (16 atoms, 24 k-points, spin-polarised): 44 s on 16 vCPUs (AMD EPYC).", "HSE06 single point (32 atoms, 6 k-points, spin-polarised, cell with vacuum): 41 min on 16 vCPUs (AMD EPYC).", "HSE06 single point, 2 runs (48 atoms, 8 k-points, spin-polarised, cell with vacuum): 1.9 to 2.7 h each on 32 vCPUs (AMD EPYC).", "HSE06 single point, unfinished (64 atoms, 4 k-points, spin-polarised, cell with vacuum): 7.5 h on 32 vCPUs (AMD EPYC).", "Together these used 476 vCPU-hours.", "These runs were for 6 cuts of its faces together."]}}